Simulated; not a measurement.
{"formula": "K2TiO3", "space_group": "Cmcm", "property": "electric field gradients and quadrupole couplings", "method": {"name": "r²SCAN", "program": "dft", "known_error": "In our tests on 74 crystals, 83 quadrupole couplings of various elements lay typically 10% from the measured ones, and within 25% four times in five, though small ones can be far off."}, "notes": ["The gradients are for atoms at rest. Vzz is the tensor's principal value of largest size. A coupling is the size of eQVzz/h, for the isotope's tabulated quadrupole moment Q (Stone, IAEA, INDC(NDS)-0833, 2021). A site's number counts its element's sites in the structure's order.", "The remaining notes are on the crystal's structure and ground state.", "In a wide-gap oxide of Ti, V, Nb, Ta, Mo or W, the gap in r²SCAN is typically 0 to 15% below the measured edge of absorption, by our tests."], "structure": {"cell": {"a": 10.029, "b": 6.955, "c": 5.446}, "sites": [["K", "8g", 0.1624, 0.1482, 0.25], ["Ti", "4c", 0, 0.5852, 0.25], ["O", "4c", 0, 0.8379, 0.25], ["O", "8e", 0.3737, 0, 0]], "relaxed_in": "r²SCAN", "starting_structure": "a calculated one from the Materials Project"}, "values": {"sites": {"K": {"Vzz_1e21_V_per_m2": -1.84, "asymmetry": 0.3, "isotope": "39K", "quadrupole_coupling_size_MHz": 2.68, "highest_NQR_line_MHz": 1.36}, "Ti": {"Vzz_1e21_V_per_m2": 1.75, "asymmetry": 0.63, "Vzz_axis": "along b (towards a neighbouring O)", "isotope": "49Ti", "quadrupole_coupling_size_MHz": 10.4, "highest_NQR_line_MHz": 2.14}, "O1": {"Vzz_1e21_V_per_m2": -1.16, "asymmetry": 0.18, "isotope": "17O", "quadrupole_coupling_size_MHz": 0.716, "highest_NQR_line_MHz": 0.213}, "O2": {"Vzz_1e21_V_per_m2": -0.46, "asymmetry": 0.45, "isotope": "17O", "quadrupole_coupling_size_MHz": 0.283, "highest_NQR_line_MHz": 0.082}}}, "ground_state": {"method": "r²SCAN", "program": "dft", "energy_above_hull_meV_per_atom": 0, "magnetic_order": "none"}, "run_times": {"this_property": ["r²SCAN single point with electric field gradients (12 atoms, 192 k-points): 10 s on 4 vCPUs (AMD EPYC)."]}}